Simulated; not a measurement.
{"formula": "Sr3Au2Al9", "space_group": "Immm", "property": "optical response and colour of a metal", "method": {"name": "r²SCAN", "program": "dft", "known_error": "In our tests on 21 metals, its reflectance near 633 nm missed the measured one by 4 percentage points in the median, but by 19 to 28 in copper, TiN and AuAl₂, and in an earlier test by 38 in VN."}, "notes": ["The spectrum is that of independent particles, without local fields or spin–orbit coupling. The free electrons' damping isn't calculated, but taken as 0.1 eV. The transitions between bands are smeared by 0.1 eV, and their lifetimes, which would smooth peaks and dips, are left out.", "A reflectance is a flat surface's at normal incidence, and the colour is that of its mirror reflection in daylight. They and ε are means over polarisations. The film is free-standing and has that mean ε, and the sunlight is AM1.5G. The sphere is far smaller than the wavelength, and a value for a range is a mean over photon energy.", "The lowest plasmon is taken as the first energy at which ε₁ rises through zero with an ε₂ under 2, or under 5 if that zero is sharp. The strongest peak of energy loss can lie far higher. Over 8 eV ε₁ often grazes zero, so the plasmon can be many eV wide, and another zero could have counted. Its energy hasn't been tested against measurement."], "structure": {"cell": {"a": 4.475, "b": 10.411, "c": 12.872}, "sites": [["Sr", "2a", 0, 0, 0], ["Sr", "4i", 0, 0, 0.3121], ["Au", "4h", 0, 0.2252, 0.5], ["Al", "2d", 0.5, 0, 0.5], ["Al", "8l", 0, 0.2806, 0.1255], ["Al", "8l", 0, 0.3641, 0.3321]], "relaxed_in": "r²SCAN", "starting_structure": "a calculated one from the Alexandria database"}, "values": {"unscreened_plasma_energy_of_free_electrons_eV": 4.05, "least_unscreened_plasma_energy_over_polarisations_eV": 3.42, "polarisation_of_plasmon_and_onset": "along a", "lowest_plasmon_eV": 13.43, "interband_onset_eV": null, "reflectance_percent": {"450 nm": 59, "550 nm": 58, "633 nm": 59, "650 nm": 59}, "permittivity_at_633_nm": {"ε1": -2.1, "ε2": 25}, "interband_ε2": {"0.5 eV": 58, "0.75 eV": 39, "1 eV": 30, "1.25 eV": 32, "1.5 eV": 24, "2 eV": 24, "3 eV": 14, "5 eV": 4.5}, "plasmonic_quality_−ε1/ε2_at_633_nm": 0.08, "colour_CIELAB": {"L*": 81, "a*": 1, "b*": 0, "C*": 1}, "sunlight_absorbed_by_an_opaque_piece_percent": 38, "daylight_through_a_10_nm_film_percent": 19, "width_of_hyperbolic_range_eV": 0.0, "absorption_of_a_small_sphere_in_water_um2_per_um3": {"400 to 700 nm": 14, "700 to 1350 nm": 5.0}, "mean_interband_ε2_from_800_to_2500_nm": 35}, "ground_state": {"method": "r²SCAN", "program": "dft", "energy_above_hull_meV_per_atom": 104, "magnetic_order": "none"}, "notes_on_the_results": {"notes": ["The free electrons' plasma energy is 4.05 eV (4.4 along a, 4.3 along b and 3.4 along c). The plasmon is given for light polarised along a, where the crystal conducts best. That polarisation's ε₁ first rises through zero at 1.48 eV, but with an ε₂ of 20 that is too damped to count as a plasmon. The lowest zero that is sharp, or has little loss, is the plasmon at 13.43 eV.", "For light polarised along a, the ε₂ of the transitions between bands is already over 1 at 0.3 eV, the lowest energy that is looked at, so no onset is given. A clear window, in which it stays under 1 just above the plasmon, is looked for only where the plasmon lies under 5 eV.", "At 633 nm, by axis, ε is 1.8 + 27i along a, −7.1 + 18i along b and −0.93 + 30i along c. Depending on the polarisation, it reflects 57% along a, 61% along b and 60% along c, a contrast of 4 points.", "The absorption of a small sphere of it in water has no strong, clear peak between 0.5 and 5 eV, but rises to 114 μm² per μm³ by 5 eV. The sphere's plasmon needs ε₁ near −3.5 and a small ε₂.", "From 1.45 eV to 2.18 eV, ε₁ is negative for one polarisation and positive for another, and that is the widest of several such stretches. But to count as hyperbolic it has to be larger in size than ε₂ in both, and no such range is 0.05 eV wide. Within that stretch it comes nearest at 1.68 eV, where ε is 7.3 + 21i along a, −8.4 + 21i along b and 3.1 + 31i along c."]}, "run_times": {"this_property": ["r²SCAN single point with independent-particle optics (14 atoms, 288 k-points, 144-point k-mesh for the optics, 150 bands, k·p interpolation between the k-points): 69 s on 16 vCPUs (Intel Xeon)."]}}